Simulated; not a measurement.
{"formula": "In5Bi2Te", "space_group": "Cm", "property": "surface energy and work function", "of": {"face": "(1 1 0)", "terminations": ["half a plane of InBi, with In at 1.24 Å beneath it as cut", "half a plane of InBi, with InTe at 1.32 Å beneath it as cut"]}, "method": {"name": "r²SCAN+rVV10 on a slab", "program": "dft", "known_error": "In our r²SCAN tests, work functions were 0.2 eV too low on average and up to 0.7 (37 faces of 16 crystals), and five elements' mean surface energies within 21% of measurement; compounds' are untested."}, "notes": ["The surface stress is rough: in our test on one face of a metal, it went from 0.8 to 1.9 N/m with the mesh and the thickness.", "The cut leaves half of one plane on each side, and a face that ends in a whole plane can have very different values.", "The slab's two sides differ, so its energy and stress are their means, and any pair of numbers is in the order of the terminations.", "The slab is bare and stoichiometric. A learned potential (PET-OMat) chose its cut and starting positions, from which r²SCAN+rVV10 relaxed it, with its middle held. A reconstruction may have been missed, and no other thickness was tried.", "The values leave out spin–orbit coupling."], "caution": "Some of these results are doubtful; see the notes after them.", "values": {"mean_surface_energy_J_per_m2": 0.53, "work_function_eV": [4.06, 4.22], "mean_tensile_surface_stress_averaged_over_directions_N_per_m": 0.5, "outer_atoms_move_out_from_slab_middle_A": [{"Bi": -0.08, "In": 0.23}, {"Bi": -0.1, "In": -0.18}]}, "structure": {"cell": {"a": 6.726, "b": 12.148, "c": 6.58, "beta": 120.36}, "sites": [["In", "2a", 0, 0, 0], ["In", "2a", 0.0185, 0, 0.503], ["In", "2a", 0.5094, 0, 0.9249], ["In", "4b", 0.0085, 0.2434, 0.3708], ["Bi", "4b", 0.0087, 0.2471, 0.8775], ["Te", "2a", 0.5139, 0, 0.3897]], "relaxed_in": "r²SCAN+rVV10", "starting_structure": "a calculated one from the Alexandria database", "slab": {"atoms": 48, "thickness_A": 15.7, "surface_cell": {"a": 6.58, "b": 13.83, "gamma": 76.7}}}, "ground_state": {"method": "r²SCAN+rVV10", "program": "dft", "energy_above_hull_meV_per_atom": 45, "magnetic_order": "none"}, "notes_on_the_results": {"notes": ["Relaxing forms new In–In bonds of 3.14 Å in place of severed ones.", "It moves In atoms by up to 1.1 Å, so the values are of a face that has rearranged, and may no longer end as it was cut.", "The cut breaks 6.8 In–Bi (3.09 to 3.33 Å), 5.6 In–In (3.07 to 3.37 Å), 3.4 In–Te (3.08 to 3.12 Å) and 2.3 Bi–Bi (3.36 Å) bonds per nm², besides 2.3 In–In (3.61 Å) and 2.3 In–Te (3.68 Å) contacts, for the two new faces together.", "Another cut of this face, which the learned potential puts about as low or lower, wasn't calculated to the end or failed a check.", "The remaining notes are on the crystal's structure and ground state.", "The crystal's relaxation moved far from the starting structure."]}, "run_times": {"this_property": ["The learned potential PET-OMat, first guess at the structure, which DFT may not use (8 atoms): 9 s on 4 vCPUs (Intel Xeon).", "The learned potential PET-OMat, screening and relaxations of candidate slabs, 3 runs (at most 112 atoms): from 59 s (1 face) to 4.8 min (14 faces) on 16 vCPUs, summing to 6.8 min.", "r²SCAN+rVV10 relaxation in a fixed cell, 6 runs (cell with vacuum): from 57 s (24 atoms, 36 k-points, 6 steps) to 3.5 min (48 atoms, 24 k-points, 10 steps) on 16 vCPUs, summing to 16 min.", "r²SCAN+rVV10 relaxation in a fixed cell (48 atoms, 24 k-points, cell with vacuum, 10 steps): 14 s on one H100 GPU.", "r²SCAN+rVV10 single point, 4 runs: from 46 s (8 atoms, 972 k-points) to 8.3 min (16 atoms, 468 k-points) on 4 vCPUs, summing to 14 min.", "r²SCAN+rVV10 single point (48 atoms, 40 k-points, cell with vacuum): 11 s on one H100 GPU.", "r²SCAN+rVV10 single point, 8 runs: from 41 s (24 atoms, 81 k-points, cell with vacuum) to 5.3 min (48 atoms, 36 k-points, cell with vacuum) on 16 vCPUs, summing to 22 min.", "Together these used 13 vCPU-hours and 25 s of an H100.", "These runs were for 7 cuts of its faces together."]}}